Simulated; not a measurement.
{"material": "In₀.₃₁₂₅Ga₀.₆₈₇₅P/Si₀.₁₂₅Ge₀.₈₇₅ on GaAs(110)", "family": "junctions between semiconductors of different families", "design": {"substrate": "GaAs", "face": "110", "first": "In0.3125Ga0.6875P", "second": "Si0.125Ge0.875"}, "junction": "In₀.₃₁₂₅Ga₀.₆₈₇₅P/Si₀.₁₂₅Ge₀.₈₇₅ on GaAs(110)", "substrate": "GaAs", "face": "110", "method": "VASP. Each layer is strained to the substrate's lattice and relaxed in r²SCAN+rVV10. Its band edges are HSE06's, plus the shift that spin–orbit coupling gives the valence edge in r²SCAN. A superlattice of the two, relaxed in r²SCAN, lines them up. An alloy's conduction edge is the centre of its lowest unfolded valley. Its valence edge comes from the centre of its cell's three top levels, split again by the standard three-band formula, with its parents' calculated splitting under this strain and the cell's own strength of spin–orbit coupling.", "check_against_measurements": {"summary": "Against 14 measured junctions between families, the barrier for holes missed by 0.38 eV on average and by up to 0.75. Ten have germanium or its tin alloy as one side, six of them from one laboratory, and all ten steps came out too large in size. Only two join a III–V to a II–VI, and both came out about 0.2 eV too small. The other two, with silicon and copper chloride, came out 0.6 eV too small, and silicon-rich layers were left out of these rules after that was seen. Ten were measured on (001), where the offset depends on the interface's make-up, and all were calculated on (110). Barriers for electrons missed by 0.34 on average, their changes were no better than predicting none, and the gaps weren't scored.", "properties": {"barrier for holes": {"bar": "missed, with values 0.38 eV off on average against a bar of 0.34, though its error in a change is 0.17 where predicting no change has 0.49", "least_change_taken_as_resolved": "0.65 eV"}}, "failed": {"barrier for electrons": "an error in a change of 0.34 eV, against a bar of 0.17 and 0.33 for predicting no change"}}, "limits": "The atoms are at rest and the interfaces abrupt. Each layer is taken as coherent and uniform, whether or not it could be grown so. This method's gaps are mostly too small, by up to about 0.3 eV in cubic III–V compounds, 0.5 in cubic II–VI ones and 0.9 in ZnO, so it can close a narrow gap that is really open. Real interfaces between families mix and dope each other, which is left out. Against the centre of the top levels in cells of 256 atoms, in r²SCAN without spin–orbit coupling, an alloy's valence edge was mostly within 0.04 eV, but up to 0.12 too low in alloys of very unlike anions, whose highest, partly localised level lay up to 0.18 above it. The small cell also mixes the valleys, so the conduction edge can lie 0.3 eV above the cell's lowest level, and is then uncertain by about 0.1.", "definition": "A barrier is the step in energy that a carrier meets in passing from the first layer into the second, as the mean of the superlattice's two interfaces. For electrons it is the second layer's conduction edge less the first's, and for holes the first layer's valence edge less the second's.", "barriers_eV": {"HSE06": {"electrons": -0.271, "holes": -0.827}, "HSE06 with spin–orbit coupling": {"electrons": -0.271, "holes": -0.889}}, "alignment_as_calculated": "of type I, with both carriers in the second layer, though its smaller barrier is near enough to zero for the method's error to change the type", "first_layer": {"material": "In0.3125Ga0.6875P", "cell": "one special quasirandom structure of 32 atoms", "unstrained_a_by_Vegards_law_A": 5.576, "mean_strain_in_plane_percent": 1.35, "strain_along_growth_axis_percent": -0.78, "mean_tensile_stress_in_plane_GPa": 2.2, "mean_bond_lengths_A": {"Ga–P": 2.389, "In–P": 2.527}, "band_gap_eV": {"HSE06": 1.932, "HSE06 with spin–orbit coupling": 1.924}, "HSE06_valleys_above_conduction_edge_eV": {"Γ": [0.0], "L": [0.15, 0.13, 0.32, 0.31], "X": [0.26, 0.26, 0.22], "Δ": [0.25, 0.25, 0.22]}, "splitting_of_top_two_valence_bands_from_its_parents_under_this_strain_eV": 0.122, "small_cells_own_highest_level_above_the_valence_edge_eV": 0.019, "structure_before_relaxing": {"cell_A": [[7.992, 0.0, 0.0], [0.0, 11.302, 0.0], [0.0, 0.0, 7.823]], "symbols": ["In", "P", "Ga", "P", "In", "P", "In", "P", "Ga", "P", "In", "P", "Ga", "P", "Ga", "P", "In", "P", "Ga", "P", "Ga", "P", "Ga", "P", "Ga", "P", "Ga", "P", "Ga", "P", "Ga", "P"], "positions_A": [[0.0, 0.0, 0.978], [0.0, 1.413, 2.934], [1.998, 2.826, 2.934], [1.998, 4.238, 0.978], [0.0, 0.0, 4.889], [0.0, 1.413, 6.845], [1.998, 2.826, 6.845], [1.998, 4.238, 4.889], [0.0, 5.651, 0.978], [0.0, 7.064, 2.934], [1.998, 8.476, 2.934], [1.998, 9.889, 0.978], [0.0, 5.651, 4.889], [0.0, 7.064, 6.845], [1.998, 8.476, 6.845], [1.998, 9.889, 4.889], [3.996, 0.0, 0.978], [3.996, 1.413, 2.934], [5.994, 2.826, 2.934], [5.994, 4.238, 0.978], [3.996, 0.0, 4.889], [3.996, 1.413, 6.845], [5.994, 2.826, 6.845], [5.994, 4.238, 4.889], [3.996, 5.651, 0.978], [3.996, 7.064, 2.934], [5.994, 8.476, 2.934], [5.994, 9.889, 0.978], [3.996, 5.651, 4.889], [3.996, 7.064, 6.845], [5.994, 8.476, 6.845], [5.994, 9.889, 4.889]]}, "structure_after_relaxing": {"cell_A": [[7.992, 0.0, 0.0], [0.0, 11.302, 0.0], [0.0, 0.0, 7.824]], "symbols": ["In", "P", "Ga", "P", "In", "P", "In", "P", "Ga", "P", "In", "P", "Ga", "P", "Ga", "P", "In", "P", "Ga", "P", "Ga", "P", "Ga", "P", "Ga", "P", "Ga", "P", "Ga", "P", "Ga", "P"], "positions_A": [[-0.04, -0.011, 0.988], [0.005, 1.605, 2.936], [2.014, 2.915, 2.952], [2.008, 4.358, 1.065], [-0.03, -0.011, 4.882], [-0.109, 1.535, 6.848], [2.02, 2.886, 6.833], [1.999, 4.38, 4.806], [-0.037, 5.646, 0.976], [-0.108, 6.984, 2.947], [2.012, 8.386, 2.955], [1.994, 9.806, 0.884], [-0.034, 5.643, 4.89], [-0.0, 7.043, 6.828], [2.016, 8.403, 6.823], [2.1, 9.902, 4.979], [4.031, -0.015, 0.987], [3.996, 1.513, 3.024], [5.98, 2.899, 2.95], [5.974, 4.251, 0.963], [4.038, -0.002, 4.888], [4.11, 1.441, 6.757], [5.976, 2.891, 6.83], [5.99, 4.272, 4.905], [4.024, 5.642, 0.976], [4.101, 6.96, 2.936], [5.975, 8.38, 2.951], [5.992, 9.692, 0.991], [4.027, 5.642, 4.891], [3.995, 7.02, 6.842], [5.976, 8.387, 6.827], [5.904, 9.785, 4.873]]}}, "second_layer": {"material": "Si0.125Ge0.875", "cell": "one special quasirandom structure of 32 atoms", "unstrained_a_by_Vegards_law_A": 5.623, "mean_strain_in_plane_percent": 0.5, "strain_along_growth_axis_percent": -0.26, "mean_tensile_stress_in_plane_GPa": 1.0, "mean_bond_lengths_A": {"Ge–Ge": 2.451, "Si–Ge": 2.413, "Si–Si": 2.372}, "band_gap_eV": {"HSE06": 0.834, "HSE06 with spin–orbit coupling": 0.764}, "HSE06_valleys_above_conduction_edge_eV": {"L": [0.02, 0.0, 0.09, 0.09], "Δ": [0.17, 0.16, 0.19], "X": [0.32, 0.29, 0.28], "Γ": [0.3]}, "splitting_of_top_two_valence_bands_from_its_parents_under_this_strain_eV": 0.042, "small_cells_own_highest_level_above_the_valence_edge_eV": 0.005, "structure_before_relaxing": {"cell_A": [[7.992, 0.0, 0.0], [0.0, 11.302, 0.0], [0.0, 0.0, 7.928]], "symbols": ["Si", "Si", "Ge", "Ge", "Ge", "Ge", "Ge", "Si", "Ge", "Ge", "Ge", "Ge", "Ge", "Ge", "Ge", "Si", "Ge", "Ge", "Ge", "Ge", "Ge", "Ge", "Ge", "Ge", "Ge", "Ge", "Ge", "Ge", "Ge", "Ge", "Ge", "Ge"], "positions_A": [[0.0, 0.0, 0.991], [0.0, 1.413, 2.973], [1.998, 2.826, 2.973], [1.998, 4.238, 0.991], [0.0, 0.0, 4.955], [0.0, 1.413, 6.937], [1.998, 2.826, 6.937], [1.998, 4.238, 4.955], [0.0, 5.651, 0.991], [0.0, 7.064, 2.973], [1.998, 8.476, 2.973], [1.998, 9.889, 0.991], [0.0, 5.651, 4.955], [0.0, 7.064, 6.937], [1.998, 8.476, 6.937], [1.998, 9.889, 4.955], [3.996, 0.0, 0.991], [3.996, 1.413, 2.973], [5.994, 2.826, 2.973], [5.994, 4.238, 0.991], [3.996, 0.0, 4.955], [3.996, 1.413, 6.937], [5.994, 2.826, 6.937], [5.994, 4.238, 4.955], [3.996, 5.651, 0.991], [3.996, 7.064, 2.973], [5.994, 8.476, 2.973], [5.994, 9.889, 0.991], [3.996, 5.651, 4.955], [3.996, 7.064, 6.937], [5.994, 8.476, 6.937], [5.994, 9.889, 4.955]]}, "structure_after_relaxing": {"cell_A": [[7.992, 0.0, 0.0], [0.0, 11.302, 0.0], [0.0, 0.0, 7.932]], "symbols": ["Si", "Si", "Ge", "Ge", "Ge", "Ge", "Ge", "Si", "Ge", "Ge", "Ge", "Ge", "Ge", "Ge", "Ge", "Si", "Ge", "Ge", "Ge", "Ge", "Ge", "Ge", "Ge", "Ge", "Ge", "Ge", "Ge", "Ge", "Ge", "Ge", "Ge", "Ge"], "positions_A": [[0.005, 0.027, 1.018], [0.009, 1.393, 2.957], [1.965, 2.816, 2.997], [1.994, 4.235, 0.996], [0.028, -0.003, 4.93], [0.009, 1.392, 6.958], [1.992, 2.84, 6.916], [1.99, 4.227, 4.952], [0.005, 5.655, 0.992], [0.009, 7.067, 2.983], [1.994, 8.504, 2.998], [1.966, 9.922, 0.996], [0.029, 5.625, 4.957], [0.01, 7.067, 6.932], [1.99, 8.51, 6.918], [1.993, 9.898, 4.954], [3.991, 0.004, 0.992], [3.987, 1.416, 2.982], [6.025, 2.786, 2.975], [5.998, 4.234, 0.996], [3.968, -0.025, 4.957], [3.986, 1.416, 6.932], [5.999, 2.809, 6.939], [6.003, 4.227, 4.953], [3.991, 5.649, 0.995], [3.987, 7.072, 2.979], [5.998, 8.474, 2.975], [6.025, 9.921, 0.996], [3.968, 5.619, 4.953], [3.987, 7.073, 6.936], [6.003, 8.48, 6.941], [5.998, 9.898, 4.954]]}}, "superlattice_before_relaxing": {"cell_A": [[7.992, 0.0, 0.0], [0.0, 11.302, 0.0], [0.0, 0.0, 31.511]], "symbols": ["In", "P", "Ga", "P", "In", "P", "In", "P", "Ga", "P", "In", "P", "Ga", "P", "Ga", "P", "In", "P", "Ga", "P", "Ga", "P", "Ga", "P", "Ga", "P", "Ga", "P", "Ga", "P", "Ga", "P", "In", "P", "Ga", "P", "In", "P", "In", "P", "Ga", "P", "In", "P", "Ga", "P", "Ga", "P", "In", "P", "Ga", "P", "Ga", "P", "Ga", "P", "Ga", "P", "Ga", "P", "Ga", "P", "Ga", "P", "Si", "Si", "Ge", "Ge", "Ge", "Ge", "Ge", "Si", "Ge", "Ge", "Ge", "Ge", "Ge", "Ge", "Ge", "Si", "Ge", "Ge", "Ge", "Ge", "Ge", "Ge", "Ge", "Ge", "Ge", "Ge", "Ge", "Ge", "Ge", "Ge", "Ge", "Ge", "Si", "Si", "Ge", "Ge", "Ge", "Ge", "Ge", "Si", "Ge", "Ge", "Ge", "Ge", "Ge", "Ge", "Ge", "Si", "Ge", "Ge", "Ge", "Ge", "Ge", "Ge", "Ge", "Ge", "Ge", "Ge", "Ge", "Ge", "Ge", "Ge", "Ge", "Ge"], "positions_A": [[7.952, 11.291, 0.988], [0.005, 1.605, 2.936], [2.014, 2.915, 2.952], [2.008, 4.358, 1.065], [7.962, 11.291, 4.882], [7.883, 1.535, 6.848], [2.02, 2.886, 6.833], [1.999, 4.38, 4.806], [7.955, 5.646, 0.976], [7.884, 6.984, 2.947], [2.012, 8.386, 2.955], [1.994, 9.806, 0.884], [7.958, 5.643, 4.89], [7.992, 7.043, 6.828], [2.016, 8.403, 6.823], [2.1, 9.902, 4.979], [4.031, 11.287, 0.987], [3.996, 1.513, 3.024], [5.98, 2.899, 2.95], [5.974, 4.251, 0.963], [4.038, 11.3, 4.888], [4.11, 1.441, 6.757], [5.976, 2.891, 6.83], [5.99, 4.272, 4.905], [4.024, 5.642, 0.976], [4.101, 6.96, 2.936], [5.975, 8.38, 2.951], [5.992, 9.692, 0.991], [4.027, 5.642, 4.891], [3.995, 7.02, 6.842], [5.976, 8.387, 6.827], [5.904, 9.785, 4.873], [7.952, 11.291, 8.812], [0.005, 1.605, 10.76], [2.014, 2.915, 10.776], [2.008, 4.358, 8.889], [7.962, 11.291, 12.706], [7.883, 1.535, 14.672], [2.02, 2.886, 14.657], [1.999, 4.38, 12.63], [7.955, 5.646, 8.8], [7.884, 6.984, 10.771], [2.012, 8.386, 10.779], [1.994, 9.806, 8.708], [7.958, 5.643, 12.714], [7.992, 7.043, 14.652], [2.016, 8.403, 14.647], [2.1, 9.902, 12.803], [4.031, 11.287, 8.811], [3.996, 1.513, 10.848], [5.98, 2.899, 10.774], [5.974, 4.251, 8.787], [4.038, 11.3, 12.712], [4.11, 1.441, 14.581], [5.976, 2.891, 14.654], [5.99, 4.272, 12.729], [4.024, 5.642, 8.8], [4.101, 6.96, 10.76], [5.975, 8.38, 10.775], [5.992, 9.692, 8.815], [4.027, 5.642, 12.715], [3.995, 7.02, 14.666], [5.976, 8.387, 14.651], [5.904, 9.785, 12.697], [0.005, 0.027, 16.666], [0.009, 1.393, 18.605], [1.965, 2.816, 18.645], [1.994, 4.235, 16.644], [0.028, 11.299, 20.578], [0.009, 1.392, 22.606], [1.992, 2.84, 22.564], [1.99, 4.227, 20.6], [0.005, 5.655, 16.64], [0.009, 7.067, 18.631], [1.994, 8.504, 18.646], [1.966, 9.922, 16.644], [0.029, 5.625, 20.605], [0.01, 7.067, 22.58], [1.99, 8.51, 22.566], [1.993, 9.898, 20.602], [3.991, 0.004, 16.64], [3.987, 1.416, 18.63], [6.025, 2.786, 18.623], [5.998, 4.234, 16.644], [3.968, 11.277, 20.605], [3.986, 1.416, 22.58], [5.999, 2.809, 22.587], [6.003, 4.227, 20.601], [3.991, 5.649, 16.643], [3.987, 7.072, 18.627], [5.998, 8.474, 18.623], [6.025, 9.921, 16.645], [3.968, 5.619, 20.601], [3.987, 7.073, 22.584], [6.003, 8.48, 22.589], [5.998, 9.898, 20.602], [0.005, 0.027, 24.597], [0.009, 1.393, 26.536], [1.965, 2.816, 26.576], [1.994, 4.235, 24.575], [0.028, 11.299, 28.51], [0.009, 1.392, 30.538], [1.992, 2.84, 30.496], [1.99, 4.227, 28.531], [0.005, 5.655, 24.571], [0.009, 7.067, 26.563], [1.994, 8.504, 26.577], [1.966, 9.922, 24.576], [0.029, 5.625, 28.537], [0.01, 7.067, 30.511], [1.99, 8.51, 30.498], [1.993, 9.898, 28.533], [3.991, 0.004, 24.572], [3.987, 1.416, 26.562], [6.025, 2.786, 26.554], [5.998, 4.234, 24.575], [3.968, 11.277, 28.536], [3.986, 1.416, 30.512], [5.999, 2.809, 30.519], [6.003, 4.227, 28.532], [3.991, 5.649, 24.575], [3.987, 7.072, 26.559], [5.998, 8.474, 26.555], [6.025, 9.921, 24.576], [3.968, 5.619, 28.533], [3.987, 7.073, 30.515], [6.003, 8.48, 30.52], [5.998, 9.898, 28.534]]}, "superlattice_after_relaxing": {"cell_A": [[7.992, 0.0, 0.0], [0.0, 11.302, 0.0], [0.0, 0.0, 31.511]], "symbols": ["In", "P", "Ga", "P", "In", "P", "In", "P", "Ga", "P", "In", "P", "Ga", "P", "Ga", "P", "In", "P", "Ga", "P", "Ga", "P", "Ga", "P", "Ga", "P", "Ga", "P", "Ga", "P", "Ga", "P", "In", "P", "Ga", "P", "In", "P", "In", "P", "Ga", "P", "In", "P", "Ga", "P", "Ga", "P", "In", "P", "Ga", "P", "Ga", "P", "Ga", "P", "Ga", "P", "Ga", "P", "Ga", "P", "Ga", "P", "Si", "Si", "Ge", "Ge", "Ge", "Ge", "Ge", "Si", "Ge", "Ge", "Ge", "Ge", "Ge", "Ge", "Ge", "Si", "Ge", "Ge", "Ge", "Ge", "Ge", "Ge", "Ge", "Ge", "Ge", "Ge", "Ge", "Ge", "Ge", "Ge", "Ge", "Ge", "Si", "Si", "Ge", "Ge", "Ge", "Ge", "Ge", "Si", "Ge", "Ge", "Ge", "Ge", "Ge", "Ge", "Ge", "Si", "Ge", "Ge", "Ge", "Ge", "Ge", "Ge", "Ge", "Ge", "Ge", "Ge", "Ge", "Ge", "Ge", "Ge", "Ge", "Ge"], "positions_A": [[7.965, 11.259, 0.943], [0.002, 1.491, 2.959], [2.016, 2.781, 2.935], [2.005, 4.192, 0.999], [7.962, 11.168, 4.9], [7.885, 1.41, 6.875], [2.021, 2.766, 6.815], [1.999, 4.269, 4.782], [7.976, 5.543, 1.01], [7.89, 6.861, 2.986], [2.016, 8.258, 2.955], [1.997, 9.752, 0.924], [7.96, 5.533, 4.924], [7.996, 6.934, 6.852], [2.018, 8.293, 6.832], [2.102, 9.783, 4.979], [4.017, 11.264, 1.0], [3.999, 1.403, 3.086], [5.98, 2.777, 2.976], [5.985, 4.164, 1.001], [4.04, 11.18, 4.924], [4.113, 1.323, 6.79], [5.981, 2.772, 6.839], [5.993, 4.163, 4.922], [4.008, 5.542, 0.977], [4.097, 6.826, 2.961], [5.973, 8.252, 2.955], [5.99, 9.665, 1.051], [4.028, 5.529, 4.921], [3.996, 6.909, 6.866], [5.979, 8.273, 6.832], [5.903, 9.663, 4.878], [7.955, 11.184, 8.86], [0.007, 1.502, 10.82], [2.015, 2.817, 10.775], [2.009, 4.239, 8.875], [7.964, 11.172, 12.762], [7.895, 1.353, 14.812], [2.027, 2.759, 14.678], [2.0, 4.254, 12.643], [7.961, 5.53, 8.81], [7.886, 6.859, 10.782], [2.015, 8.262, 10.779], [1.996, 9.695, 8.718], [7.959, 5.524, 12.73], [7.992, 7.034, 14.598], [2.01, 8.404, 14.689], [2.105, 9.803, 12.78], [4.031, 11.178, 8.851], [3.999, 1.419, 10.882], [5.984, 2.797, 10.776], [5.981, 4.138, 8.788], [4.041, 11.18, 12.723], [4.104, 1.282, 14.632], [5.976, 2.761, 14.687], [5.998, 4.134, 12.743], [4.025, 5.523, 8.815], [4.104, 6.832, 10.781], [5.978, 8.256, 10.755], [5.994, 9.581, 8.812], [4.033, 5.523, 12.75], [3.999, 7.016, 14.647], [5.986, 8.405, 14.645], [5.904, 9.688, 12.639], [-0.019, 0.077, 16.682], [0.006, 1.501, 18.586], [1.959, 2.94, 18.661], [2.0, 4.372, 16.684], [0.028, 11.422, 20.564], [0.007, 1.517, 22.582], [1.99, 2.962, 22.583], [1.988, 4.332, 20.617], [-0.015, 5.755, 16.6], [0.002, 7.194, 18.592], [1.987, 8.636, 18.646], [1.951, 9.963, 16.591], [0.028, 5.73, 20.564], [0.007, 7.175, 22.548], [1.987, 8.621, 22.558], [1.989, 10.017, 20.601], [4.011, 0.026, 16.618], [3.985, 1.532, 18.568], [6.027, 2.908, 18.602], [5.986, 4.301, 16.585], [3.963, 11.4, 20.563], [3.983, 1.537, 22.546], [5.996, 2.931, 22.582], [5.999, 4.337, 20.587], [4.008, 5.753, 16.647], [3.989, 7.215, 18.607], [6.0, 8.6, 18.638], [6.038, 9.929, 16.593], [3.963, 5.728, 20.566], [3.984, 7.181, 22.555], [5.999, 8.592, 22.588], [5.998, 10.025, 20.608], [0.002, 0.143, 24.554], [0.005, 1.495, 26.485], [1.963, 2.916, 26.59], [1.992, 4.351, 24.596], [0.028, 11.42, 28.452], [0.003, 1.546, 30.424], [1.995, 2.969, 30.479], [1.99, 4.368, 28.522], [0.002, 5.774, 24.557], [0.007, 7.2, 26.544], [1.992, 8.634, 26.572], [1.962, 10.041, 24.562], [0.029, 5.757, 28.512], [0.011, 7.057, 30.576], [1.992, 8.508, 30.459], [1.99, 10.007, 28.547], [3.99, 0.118, 24.532], [3.986, 1.513, 26.53], [6.023, 2.889, 26.561], [5.994, 4.348, 24.581], [3.965, 11.397, 28.519], [3.989, 1.548, 30.475], [5.993, 2.937, 30.485], [5.998, 4.379, 28.516], [3.989, 5.769, 24.559], [3.985, 7.208, 26.532], [5.996, 8.606, 26.579], [6.024, 10.037, 24.579], [3.963, 5.75, 28.489], [3.981, 7.063, 30.551], [5.996, 8.469, 30.533], [5.999, 10.01, 28.592]]}, "run_times": ["r²SCAN+rVV10 relaxation of a strained layer in VASP, 2 runs (32 atoms): 1,006 to 2,662 s each on 16 vCPUs (AMD EPYC).", "r²SCAN and HSE06 levels of a strained layer in VASP, 2 runs (32 atoms): 2,065 to 2,656 s each on 16 vCPUs (AMD EPYC).", "r²SCAN levels of a strained layer, without and with spin–orbit coupling, in VASP, 2 runs (32 atoms): 454 to 1,233 s each on 16 vCPUs (AMD EPYC).", "r²SCAN relaxation of the superlattice in VASP (128 atoms): 2,160 s on 60 vCPUs (AMD EPYC)."]}